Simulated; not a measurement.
{"film": "amorphous InGaZnO₄ of low density (5.53 g/cm³)", "defect": "one added H", "method": "Plane-wave PAW DFT in VASP 6.6.1, with the potentials In_d, Ga_d_GW, Zn, O and H, at 450 eV, in a periodic amorphous cell of about 72 metal atoms, made self-consistent at the one k-point (¼, ¼, ¼). Each run begins with a rough one in PBEsol, which in a charged cell gives a BRMIX warning, as it starts from neutral atoms. Every run is a single point at a structure that r²SCAN relaxed in our DFT code, in a cell that a learned potential had quenched. A defect's structure is a minimum from a search about one site. It needn't be the lowest there, nor its charge the stable one. The cell has one defect for about 100 O, and a uniform background cancels any charge. Its O are matched to the perfect film's by the least movement, which also names any vacant site, and a distance from the defect is from the nearest of that site and its H. The O K edge is the absorption of X-rays by one O's 1s electron, in the dipole approximation, as the mean of three polarisations. The cell is made self-consistent, without spin, with a whole 1s electron or half of one taken from that O and from the cell, in the meta-GGA r²SCAN or LAK. With that density held, the empty levels are found at four special k-points. A line's energy is its level, plus the cost in total energy of the whole hole in the same functional, plus one constant for each method, which puts crystalline ZnO's highest peak at 537.6 eV, the median of seven published spectra, which span 1.1 eV. Lines are Gaussians, 1 eV wide at half height, and there are no vibrations or excitations of a second electron. Everything is for 528 to 548 eV. The edge is where the cross-section first reaches 0.25 Mb, the mean energy is weighted by it, and a peak is a maximum that stands out by 3% of the highest. An initial-state shift is the depth of r²SCAN's 1s level with no hole, less the mean in the perfect cell. For that, the levels of the half of the atoms that lie furthest from the defect are aligned with the perfect cell's. The O is the hydroxyl's, or at a vacancy the one within 4 Å whose level the vacancy changes most, up or down. It's compared with the O at the same site of the perfect film. A film's spectrum would be the mean over all its O. The initial-state shifts aren't corrected for the charged defect's periodic images or background. In, Ga and Zn count as bonded to O within 2.65, 2.35 and 2.5 Å, and to H within 2.45, 2.2 and 2.25, and H to O within 1.3.", "film's_making": "The film is modelled by 8 cubic, periodic and stoichiometric cells of 168 atoms, with no surface and no hydrogen of their own. A learned potential cooled each from a melt, at 10 K/ps from 1,900 to 700 K, in a swollen box that it then released, which left it less dense, with wider voids. r²SCAN relaxed the cells to zero pressure, though a cube keeps a shear stress of about 1 GPa, and aged them: it put a vacancy (neutral, and +2) or a proton at each O, or a hydride beside each metal atom, relaxed, undid that and relaxed again, and kept any form that was over 0.04 eV lower with no O–O or metal–metal bond. A wider search can still find lower ones. A sputtered or ALD film isn't made so, and its structure may differ.", "known_errors": "At three sites in r²SCAN with a whole hole, a 3×3×3 mesh in place of the four k-points changed the cross-section by 1% on average, and moved the edge and peaks by at most 0.1 eV, though a faint peak can come or go. No larger cell was tried, and no second code has repeated a spectrum.", "lab_check": "Six measured peaks of crystalline β-Ga₂O₃, In₂O₃ and Mg(OH)₂ were compared with our nearest ones. On the scale that we had fixed beforehand, from the highest peaks of ZnO and MgO, r²SCAN's with a whole hole were 1.0 eV off on average, or 30% of the peaks' spacing, which misses our bar of 15%. That matched different peaks of MgO, so after seeing the spectra we set the scale here on ZnO alone. On it the miss is 0.5 eV (15%) with a whole hole in either functional, which is no fresh test. Half a hole does as well on the oxides, but gives no separate first peak in the hydroxide. The heights weren't checked, and we found no measured spectrum of a film like these or of a defect.", "series": "O K edges: added H atoms in amorphous InGaZnO₄ of low density (5.53 g/cm³)", "cell": {"name": "cell 6, site 164", "atoms_with_no_defect": "In24 Ga24 Zn24 O96", "side_Å": 13.27, "film's_density_g/cm³": 5.53}, "charge": "+1", "hydrogen_is": "a hydroxyl", "atoms_within_4_Å_of_the_defect_or_described_below,_by_their_numbers_in_this_cell,_xyz_in_Å": "H 168: 0.00 0.00 0.00; O 153: 0.76 0.39 0.55; O 80: -0.88 -0.52 -1.16; Zn 48: 0.60 2.19 -0.26; Ga 45: 0.55 -1.29 -2.08; In 17: 0.49 -0.32 2.56; Zn 69: -2.30 -1.58 -0.35; In 13: 2.48 -1.40 0.37; O 87: 0.97 -2.15 1.76; Zn 63: -1.56 0.91 -2.36; O 166: -0.48 2.46 -1.90; O 129: -1.50 0.05 2.80; O 100: 1.61 -2.49 -1.17; O 140: 1.62 -0.07 -2.90; O 164: -2.02 -2.49 1.37; O 122: 2.53 2.47 -0.63; Ga 43: -0.42 -3.35 1.43; O 103: 3.63 -0.02 -0.61; O 108: -3.68 -0.44 0.45; O 105: -0.25 3.68 0.66; O 150: 3.06 0.03 2.27; Zn 51: 3.04 1.06 -2.25", "O": "atom 153", "is": "a hydroxyl's O", "neighbours_(and_how_many_O_each_metal_has)": "Zn at 1.98 Å (4 O), In at 2.15 Å (5 O), In at 2.49 Å (6 O); H at 1.020 Å", "from_the_defect_Å": 1.02, "in_the_perfect_film": "Zn at 1.91 Å (4 O), In at 2.05 Å (4 O), In at 2.25 Å (6 O), In at 2.52 Å (6 O)", "moved_from_there_Å": 0.52, "initial-state_shift_in_r²SCAN_eV": 0.94, "of_which_the_change_from_the_perfect_film_eV": 1.2, "absorption_in_the_perfect_film": {"cross-section_in_Mb_at_every_0.5_eV_from_528_eV": {"r²SCAN, whole hole": "0.00 0.00 0.00 0.00 0.01 0.05 0.14 0.28 0.47 0.71 0.87 0.90 0.76 0.74 0.92 0.91 0.77 0.68 0.70 0.70 0.63 0.50 0.38 0.35 0.33 0.33 0.36 0.44 0.48 0.46 0.45 0.44 0.44 0.43 0.40 0.39 0.40 0.42 0.44 0.44 0.44", "r²SCAN, half a hole": "0.00 0.00 0.00 0.01 0.03 0.09 0.19 0.31 0.47 0.65 0.83 0.88 0.78 0.88 1.05 1.01 0.89 0.91 0.96 0.95 0.81 0.60 0.50 0.45 0.40 0.40 0.48 0.53 0.53 0.50 0.49 0.51 0.52 0.50 0.48 0.46 0.46 0.47 0.48 0.49 0.49", "LAK, whole hole": "0.00 0.00 0.00 0.00 0.02 0.08 0.18 0.31 0.48 0.70 0.86 0.88 0.79 0.81 0.88 0.84 0.71 0.64 0.66 0.63 0.55 0.45 0.37 0.35 0.33 0.33 0.37 0.44 0.45 0.43 0.42 0.42 0.44 0.44 0.40 0.40 0.41 0.43 0.44 0.44 0.43"}, "peaks_in_eV_(and_Mb)": {"r²SCAN, whole hole": "533.3 (0.91), 535.2 (0.94), 537.2 (0.71), 542.0 (0.48)", "r²SCAN, half a hole": "533.3 (0.89), 535.1 (1.06), 537.2 (0.97), 541.6 (0.54), 543.9 (0.52)", "LAK, whole hole": "533.3 (0.90), 535.0 (0.89), 541.8 (0.45), 544.2 (0.44)"}, "edge_eV": {"r²SCAN, whole hole": 531.39, "r²SCAN, half a hole": 531.27, "LAK, whole hole": 531.3}, "mean_energy_eV": {"r²SCAN, whole hole": 538.53, "r²SCAN, half a hole": 538.64, "LAK, whole hole": 538.49}}, "absorption_with_the_defect": {"cross-section_in_Mb_at_every_0.5_eV_from_528_eV": {"r²SCAN, whole hole": "0.00 0.00 0.00 0.00 0.00 0.00 0.00 0.00 0.01 0.06 0.17 0.36 0.62 0.78 0.75 0.66 0.76 1.03 1.07 0.92 0.80 0.85 0.99 1.09 1.13 1.04 0.82 0.64 0.54 0.45 0.36 0.34 0.34 0.32 0.34 0.38 0.38 0.40 0.40 0.42 0.40", "r²SCAN, half a hole": "0.00 0.00 0.00 0.00 0.00 0.00 0.00 0.01 0.04 0.11 0.20 0.35 0.53 0.65 0.66 0.59 0.68 0.92 1.07 1.00 0.90 0.85 0.85 0.76 0.70 0.87 1.10 1.27 1.28 0.99 0.68 0.52 0.44 0.43 0.46 0.46 0.45 0.45 0.48 0.50 0.46", "LAK, whole hole": "0.00 0.00 0.00 0.00 0.00 0.00 0.00 0.00 0.02 0.06 0.16 0.35 0.60 0.78 0.78 0.70 0.81 1.01 1.03 0.90 0.79 0.81 0.93 1.02 1.08 1.03 0.81 0.62 0.53 0.46 0.36 0.33 0.33 0.32 0.34 0.38 0.39 0.40 0.40 0.41 0.39"}, "peaks_in_eV_(and_Mb)": {"r²SCAN, whole hole": "534.6 (0.79), 536.8 (1.10), 540.0 (1.13)", "r²SCAN, half a hole": "534.7 (0.67), 537.0 (1.07), 541.8 (1.32)", "LAK, whole hole": "534.7 (0.80), 536.8 (1.05), 540.1 (1.09)"}, "edge_eV": {"r²SCAN, whole hole": 533.24, "r²SCAN, half a hole": 533.19, "LAK, whole hole": 533.27}, "mean_energy_eV": {"r²SCAN, whole hole": 539.52, "r²SCAN, half a hole": 540.1, "LAK, whole hole": 539.51}}, "change_from_the_perfect_film_eV": {"edge": {"r²SCAN, whole hole": 1.85, "r²SCAN, half a hole": 1.93, "LAK, whole hole": 1.97}, "mean energy": {"r²SCAN, whole hole": 0.99, "r²SCAN, half a hole": 1.46, "LAK, whole hole": 1.01}}, "run_times": ["r²SCAN ground state, with core levels and field gradients, in VASP, 2 runs (168 to 169 atoms): 590 to 847 s each on 16 vCPUs (Intel Xeon).", "r²SCAN single point with a core hole, and its absorption at that density, in VASP, 2 runs (168 to 169 atoms): 2,386 to 2,852 s each on 16 vCPUs (AMD EPYC).", "r²SCAN single point with half a core hole, and its absorption at that density, in VASP, 2 runs (168 to 169 atoms): 2,435 to 2,574 s each on 16 vCPUs (AMD EPYC, Intel Xeon).", "LAK single point with a core hole, and its absorption at that density, in VASP, 2 runs (168 to 169 atoms): 2,319 to 3,207 s each on 16 vCPUs (AMD EPYC, Intel Xeon).", "LAK ground state, with core levels and field gradients, in VASP, 2 runs (168 to 169 atoms): 924 to 982 s each on 16 vCPUs (AMD EPYC, Intel Xeon)."]}